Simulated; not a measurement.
{"formula": "SrHgSiS4", "space_group": "Ama2", "property": "spin–orbit splittings at the band edges", "method": {"name": "r²SCAN with spin–orbit coupling", "program": "dft", "known_error": "In our tests on 11 semiconductors with no atom heavier than tellurium, r²SCAN's split-off energies were typically 5% under the measured ones (in Carrier and Wei, arXiv:cond-mat/0403409), while its gaps are usually too narrow, and its spin splittings have had only one test against measurement (Sakano et al., arXiv:1205.3005)."}, "notes": ["The bands, and so the gap, were made self-consistent with spin–orbit coupling, with no atom moved.", "Coordinates of k are in the reciprocal axes of the conventional cell.", "The remaining notes are on the crystal's structure and ground state.", "The gap in r²SCAN+rVV10 is typically 20 to 30% too narrow, by our tests."], "structure": {"cell": {"a": 10.273, "b": 10.185, "c": 6.376}, "sites": [["Sr", "4a", 0, 0, 0], ["Hg", "4b", 0.25, 0.1717, 0.4449], ["Si", "4b", 0.25, 0.2846, 0.9836], ["S", "4b", 0.25, 0.1023, 0.8097], ["S", "4b", 0.25, 0.4338, 0.7549], ["S", "8c", 0.0828, 0.2776, 0.1825]], "relaxed_in": "r²SCAN+rVV10", "starting_structure": "a calculated one, made by putting other elements into a structure from the Materials Project or the Crystallography Open Database and relaxing it with the learned potential PET-OMat"}, "values": {"r²SCAN_gap_without_the_coupling_eV": 2.27, "r²SCAN_gap_with_the_coupling_eV": 2.27, "valence_top_at": "zone-boundary point k = (0, 1, 0)", "conduction_bottom_at": "zone-boundary point k = (0, 0.5, 0.5)", "valence_spin_splitting_meV": 0, "valence_spin_splitting_coefficient_α_eV_Å": 0.07, "conduction_spin_splitting_meV": 0, "conduction_spin_splitting_coefficient_α_eV_Å": 0.08}, "ground_state": {"method": "r²SCAN+rVV10", "program": "dft", "energy_above_hull_meV_per_atom": 0, "magnetic_order": "none"}, "notes_on_the_results": {"notes": ["Without the coupling, neither edge is a threefold level that lies clear of the other bands, so no split-off energy is given.", "Spins at the valence edge: the band's two branches lie within 1 meV of each other. Near the zone-boundary point k = (0, 1, 0) they part by 2αk, with a linear coefficient α of 0.07 eV Å along [0 1 0] and next to nothing across it. The spins keep mostly to one axis, along [1 0 0]. Their component along it makes up 97% of their squared length, with each direction of k weighted by its splitting squared. Rashba's pattern makes up 66% of the spins' squared length, with the same weights.", "Spins at the conduction edge: the band's two branches lie within 1 meV of each other. Near the zone-boundary point k = (0, 0.5, 0.5) they part by 2αk, with a linear coefficient α of 0.08 eV Å roughly along [0 1 −3], under 0.05 along [1 0 0], and next to nothing at right angles to both. The spins mix Rashba's pattern with Dresselhaus's. Their component along any one axis makes up at most 87% of their squared length, with each direction of k weighted by its splitting squared. Rashba's pattern makes up 67% of the spins' squared length, with the same weights."]}, "run_times": {"this_property": ["r²SCAN single point, 2 runs (14 atoms): 9 s (32 k-points) and 14 s (108 k-points) on 4 vCPUs (Intel Xeon).", "r²SCAN single point with band energies (14 atoms, 32 k-points, bands at 57 k-points): 29 s on 16 vCPUs (Intel Xeon).", "r²SCAN single point with band energies (14 atoms, 32 k-points, bands at 18 k-points): 33 s on 4 vCPUs (Intel Xeon).", "r²SCAN+SOC single point with band energies (14 atoms, 32 k-points, with a search for the band edges over many further k-points): 45 s on 16 vCPUs (AMD EPYC).", "Together these used 23 vCPU-minutes."]}}